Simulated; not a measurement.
{"formula": "Ti3Co", "space_group": "Cmcm", "property": "magnetic ground state among collinear orders", "method": {"name": "r²SCAN", "program": "dft", "known_error": "On metals of V to Ni other than oxides and halides in our tests, it told rightly whether a magnet has a net moment or is an antiferromagnet in 82 of 96, made strong magnets' net moments 14% too large on average, and gave moments to 13 of 22 that have no magnetic order. Its competing phases and elements may have used any of our builds. Put on one zero, their energies agreed within 0.13 meV per atom in nine of ten, but about one magnetic run in fifty ended in another state."}, "notes": ["The moments are spins alone, and a site's is that within a sphere whose radius is about 0.4 of its atom's shortest bond.", "A label such as Ti1 counts that element's sites, in the structure's order.", "r²SCAN puts the magnetic metals Cr, Fe and Co too low in energy beside many of their compounds, so one that has been made can seem unstable, most of all where that element is among its competing phases.", "Plain r²SCAN's moments in the antiferromagnetic metals that we tested were about right where the measured ones are large, but 1 to 2 μB too high where those are about 2 μB or less. Plain r²SCAN also gives moments, small or large, to many metals that have no magnetic order."], "caution": "Some of these results are doubtful; see the notes after them.", "values": {"magnetic_order": "antiferromagnetic", "kind_of_order_is_decided_in_this_method": false, "net_moment_μB_per_formula_unit": 0.0, "site_moments_μB": {"Ti1": [0.06, -0.06], "Ti2": [0.04, -0.04], "Co": [0.59, -0.59]}, "list_of_orders": [{"order": "the ground state's order (spins opposed in none of the Co–Co pairs at 4.49 Å and all at 5.22 Å)", "energy_meV_per_magnetic_atom": -0.2}, {"order": "parallel spins", "energy_meV_per_magnetic_atom": 0}, {"order": "spins opposed in all of the Co–Ti2 pairs at 2.42 Å, half of the Co–Co pairs at 4.49 Å and all at 5.22 Å", "energy_meV_per_magnetic_atom": 8.3}]}, "structure": {"cell": {"a": 2.901, "b": 9.992, "c": 8.476}, "sites": [["Ti", "4c", 0, 0.0745, 0.25], ["Ti", "8f", 0, 0.3693, 0.0522], ["Co", "4c", 0, 0.7718, 0.25]], "relaxed_in": "r²SCAN", "starting_structure": "a calculated one from the Alexandria database"}, "ground_state": {"method": "r²SCAN", "program": "dft", "energy_above_hull_meV_per_atom": 66}, "notes_on_the_results": {"notes": ["By their coarse meshes of k-points, the list's energies can be several meV off.", "The magnetic order is undecided, since the lowest states are too close to rank with confidence. One of them has a net moment of 1.0 μB per formula unit, and the values are for another. Spins are parallel out to 4.50 Å, and opposed in all of the Co–Co pairs at 5.20 Å and in none at 5.80 Å. The spins form alternating (010) layers, 5.0 Å apart.", "This is the lowest state found from 13 collinear starts. The list's distances and energies, per Co, are from rougher runs with fewer k-points, on the structure relaxed from parallel spins. With the two compared states relaxed and with the full k-points, this state lies 2.5 meV per Co below parallel spins. The list leaves out further states, from +12.5 up."]}}